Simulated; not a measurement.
{"formula": "MgPtAu2", "space_group": "P4/mmm", "property": "band gap", "method": {"name": "HSE06, without phonons or spin–orbit coupling", "program": "dft", "known_error": "In our tests HSE06 closed several narrow gaps, of up to 0.3 eV, and an optical one of 0.75 eV. A zero can also be false where the real crystal has a lower symmetry."}, "structure": {"cell": {"a": 4.021, "c": 4.049}, "sites": [["Mg", "1a", 0, 0, 0], ["Pt", "1c", 0.5, 0.5, 0], ["Au", "2e", 0, 0.5, 0.5]], "relaxed_in": "r²SCAN", "starting_structure": "a calculated one from the Alexandria database"}, "values": {"band_gap_eV": 0.0, "band_gap_with_spin_orbit_eV": null}, "ground_state": {"method": "r²SCAN", "program": "dft", "energy_above_hull_meV_per_atom": 0, "band_gap_eV": 0.0, "band_gap_with_spin_orbit_eV": 0.0, "magnetic_order": "none"}, "notes_on_the_results": {"notes": ["HSE06 with spin–orbit coupling wasn't run, since so plain a metal would have no gap with it either."]}, "run_times": {"this_property": ["HSE06 single point with band energies (4 atoms, 250 k-points, bands at 5 k-points): 37 s on 16 vCPUs (AMD EPYC)."]}}